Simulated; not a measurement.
{"formula": "NiCu4Au5", "space_group": "P4/mmm", "property": "Mössbauer parameters", "of": {"nucleus": "197Au"}, "method": {"name": "r²SCAN", "program": "dft", "known_error": "Those of linear gold(I) were 11 to 38% too small, and those of square-planar gold(III) up to 1.9 mm/s off, most of all where the measured one is near zero."}, "notes": ["Spin–orbit coupling is left out, which can move the gradients at and beside Au. In our tests it moved some heavy elements' by next to nothing, and Bi's in Bi₂Se₃ by over half."], "values": {"sites": {"Au1": {"isomer_shift_mm_per_s": null, "quadrupole_splitting_mm_per_s": 0.63, "Vzz_1e21_V_per_m2": 5.93, "asymmetry": 0, "Vzz_axis": "along c"}, "Au2": {"isomer_shift_mm_per_s": null, "quadrupole_splitting_mm_per_s": 0.52, "Vzz_1e21_V_per_m2": 4.86, "asymmetry": 0, "Vzz_axis": "along c"}, "Au3": {"isomer_shift_mm_per_s": null, "quadrupole_splitting_mm_per_s": 0.62, "Vzz_1e21_V_per_m2": 5.86, "asymmetry": 0, "Vzz_axis": "along c"}}}, "structure": {"cell": {"a": 2.883, "c": 17.329}, "sites": [["Ni", "1a", 0, 0, 0], ["Cu", "2g", 0, 0, 0.197], ["Cu", "2g", 0, 0, 0.3991], ["Au", "1d", 0.5, 0.5, 0.5], ["Au", "2h", 0.5, 0.5, 0.097], ["Au", "2h", 0.5, 0.5, 0.2982]], "relaxed_in": "r²SCAN", "starting_structure": "a calculated one from the Alexandria database"}, "ground_state": {"method": "r²SCAN", "program": "dft", "energy_above_hull_meV_per_atom": 28, "magnetic_order": "none"}, "notes_on_the_results": {"notes": ["The parameters are for atoms at rest. Velocities are for the γ ray of 77.3 keV. The splitting has the sign of eQVzz, for the ground level's tabulated quadrupole moment Q of +547 mb (Stone, IAEA, INDC(NDS)-0833, 2021). A site's number counts its element's sites in the structure's order.", "At Au1 the isomer shift comes out as +1.49 mm/s.", "At Au2 the isomer shift comes out as +1.75 mm/s.", "At Au3 the isomer shift comes out as +1.48 mm/s.", "By Löwdin's projections in the DFT code, Au1's d orbitals hold 9.76 electrons, and dxy + dx²−y² − (dxz + dyz)/2 − dz² is −0.01, with z along the axis of Vzz; Au2's d orbitals hold 9.74 electrons, and dxy + dx²−y² − (dxz + dyz)/2 − dz² is −0.01, with z along the axis of Vzz; Au3's d orbitals hold 9.76 electrons, and dxy + dx²−y² − (dxz + dyz)/2 − dz² is −0.01, with z along the axis of Vzz. These counts move charge from anions to cations, so they compare only between sites with like neighbours, and to about 0.03 electron. A positive imbalance makes Vzz more positive, but uneven p orbitals, which aren't counted, often outweigh it.", "The isomer shift is against a source in Pt, from the density at the nucleus by a straight line that is fitted to the measured shifts of 12 sites. It misses those by nearly a fifth of their range, so the shift isn't given as a value."]}, "run_times": {"this_property": ["r²SCAN single point with electric field gradients (10 atoms, 2,700 k-points): 72 s on 4 vCPUs (Intel Xeon).", "r²SCAN single point with electric field gradients on a coarser k-mesh as a check (10 atoms, 1,296 k-points): 84 s on 4 vCPUs (Intel Xeon).", "r²SCAN single point (10 atoms, 576 k-points): 33 s on 4 vCPUs (AMD EPYC).", "Together these used 13 vCPU-minutes."]}}